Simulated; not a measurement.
{"formula": "Pb2CeF8", "space_group": "C2/m", "property": "effective masses", "method": {"name": "r²SCAN+rVV10 without spin–orbit coupling or phonons, as the bare bands' conductivity masses, averaged over each edge's carriers at 300 K", "program": "The DFT code and BoltzTraP2 26.3.1"}, "notes": ["A carrier's mass is the harmonic mean over directions.", "The distance to the next band is the least at one k-point, among the states within 0.1 eV of the edge.", "Spin–orbit coupling on its heavy atoms can change the masses markedly.", "Values are capped at 50 mₑ. A heavier mass is only rough, and the interpolation's noise can make it far too light.", "Coordinates of k are in the reciprocal axes of the conventional cell."], "caution": "Some of these results are doubtful; see the notes after them.", "structure": {"cell": {"a": 14.485, "b": 4.054, "c": 5.678, "beta": 110.78}, "sites": [["Pb", "4i", 0.3192, 0, 0.3252], ["Ce", "2a", 0, 0, 0], ["F", "4i", 0.094, 0, 0.3999], ["F", "4i", 0.1459, 0, 0.9539], ["F", "4i", 0.2851, 0, 0.6996], ["F", "4i", 0.4835, 0, 0.1973]], "relaxed_in": "r²SCAN+rVV10", "starting_structure": "a calculated one from the Alexandria database"}, "values": {"electron_mass_mₑ": 19, "electron_masses_by_direction_mₑ": {"along b": 6.3, "at 18° from [10−1]": "over 50", "at 31° from [101]": "over 50"}, "electron_density_of_states_mass_mₑ": 24, "effective_density_of_conduction_states_at_300_K_per_cm3": 2.9e+21, "conduction_bottom_at": "zone-boundary point k = (0.5, 0.5, 0)", "distance_to_the_next_conduction_band_eV": 0.08, "hole_mass_mₑ": 3.3, "hole_masses_by_direction_mₑ": {"at 14° from c": 2.5, "along b": 3.4, "at 14° from the normal to the bc plane": 4.6}, "hole_density_of_states_mass_mₑ": 4.7, "effective_density_of_valence_states_at_300_K_per_cm3": 2.5e+20, "valence_top_at": "near k = (1, 0.4, −0.5)", "distance_to_the_next_valence_band_eV": 0.1}, "ground_state": {"method": "r²SCAN+rVV10", "program": "dft", "energy_above_hull_meV_per_atom": 0, "magnetic_order": "none"}, "notes_on_the_results": {"notes": ["Electrons, whose edge lies at the zone-boundary point k = (0.5, 0.5, 0): 6.35 mₑ along b, 34000 at 18° from [10−1] and 59000 at 31° from [101], with a harmonic mean of 19.1. Their density-of-states mass, with all bands and valleys, is 23.9 mₑ. At the edge's own wavevector, the next band lies 0.14 eV higher. Among the states within 0.1 eV of the edge, that vertical distance falls to about 0.08 eV.", "The gap of these bands, 1.38 eV, is well under HSE06's with spin–orbit coupling, 2.53, so their edges may be other states than the real ones, or have other shapes.", "The conduction band may be cerium's 4f, which r²SCAN misplaces.", "The remaining notes are on the crystal's structure and ground state.", "Spin–orbit coupling narrows the gap in r²SCAN+rVV10 little, if at all. In our tests on such compounds of Pb, Bi or Po, that gap was typically 20 to 30% narrower than HSE06's, which may itself be too wide."], "on_the_method": {"known_error": "We have no test on bands as narrow as its electrons' and holes', whose masses depend strongly on the functional, and whose real carriers often hop as small polarons."}}, "run_times": {"this_property": ["r²SCAN+rVV10 single point with band energies, 4 runs (11 atoms, 64 k-points): from 5 s (bands at 94 k-points) to 18 s (bands at 320 k-points) on 16 vCPUs (Intel Xeon), summing to 48 s.", "r²SCAN+rVV10 single point with band energies, 2 runs (11 atoms, 64 k-points): 11 s (bands at 2 k-points) and 14 s (bands at 7 k-points) on 4 vCPUs (Intel Xeon).", "BoltzTraP2, band interpolation and Boltzmann transport (11 atoms, 8 bands, 366 irreducible k-points): 9 s on 4 vCPUs (AMD EPYC).", "Together these used 15 vCPU-minutes."]}}